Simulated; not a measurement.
{"series": "Ions by the loss of Me from IrMeₙ, in the gas", "what_changes": "the number of Me ligands, n", "about": "These values are gathered from the members' own records, and the series may have further members that aren't given here. A pair of members is compared in the methods that have both. The methods disagree on it if two put it in opposite orders, each by more than any stated margin, and it's otherwise too close to tell if one is within that margin. Signs are counted likewise. A percentage is null where the mean size is within the margin. Agreement between methods doesn't show that they're right.", "quantities": [{"quantity": "the threshold at 0 K of dissociative attachment, with the electron on what is lost, in eV", "methods_and_checks": ["A threshold is the least energy that an electron has to bring for the parts at rest, with no barrier or resonance calculated, and a negative one means that the step gives out energy. Single points in PySCF, in a triple-zeta basis with diffuse functions (quadruple zeta for CCSD(T)), on ωB97X-D3(BJ) structures, with a shared spin–orbit shift and, unless the value is vertical, zero-point energy. A member may never have been made. Each ion has the lowest form that any start reached. Other isomers weren't searched for, and may lie lower. Thresholds of attachment aren't checked against measurements."], "members": [{"member": "e⁻ + IrMe → Ir + CH3⁻", "ωB97M-V": 2.79, "PBE0-D3(BJ)": 2.84, "r²SCAN-D4": 3.01, "B2GP-PLYP-D3(BJ)": 2.9, "CCSD(T)": 2.81}, {"member": "e⁻ + IrMe2 → IrMe + CH3⁻", "ωB97M-V": 2.55, "PBE0-D3(BJ)": 2.76, "r²SCAN-D4": 2.73, "B2GP-PLYP-D3(BJ)": 2.68, "CCSD(T)": 2.55}, {"member": "e⁻ + IrMe3 → IrMe2 + CH3⁻", "ωB97M-V": 2.54, "PBE0-D3(BJ)": 2.73, "r²SCAN-D4": 2.77, "B2GP-PLYP-D3(BJ)": 2.76, "CCSD(T)": 2.65}], "agreement": {"margin": 0.05, "all methods": {"on_each_member's_sign": {"agree": 3, "disagree": 0}, "on_each_pair's_order": {"agree": 2, "disagree": 0, "too_close_to_tell": 1}}, "PBE0-D3(BJ) against ωB97M-V": {"on_each_member's_sign": {"agree": 3, "disagree": 0}, "on_each_pair's_order": {"agree": 2, "disagree": 0, "too_close_to_tell": 1}, "mean_difference": 0.15, "mean_absolute_difference_as_percent_of_the_mean_size": 5.7, "mean_absolute_difference_in_changes_between_members_as_percent_of_their_mean_size": 64.0}, "r²SCAN-D4 against ωB97M-V": {"on_each_member's_sign": {"agree": 3, "disagree": 0}, "on_each_pair's_order": {"agree": 2, "disagree": 0, "too_close_to_tell": 1}, "mean_difference": 0.21, "mean_absolute_difference_as_percent_of_the_mean_size": 8.0, "mean_absolute_difference_in_changes_between_members_as_percent_of_their_mean_size": 20.0}, "B2GP-PLYP-D3(BJ) against ωB97M-V": {"on_each_member's_sign": {"agree": 3, "disagree": 0}, "on_each_pair's_order": {"agree": 2, "disagree": 0, "too_close_to_tell": 1}, "mean_difference": 0.153, "mean_absolute_difference_as_percent_of_the_mean_size": 5.8, "mean_absolute_difference_in_changes_between_members_as_percent_of_their_mean_size": 44.0}, "CCSD(T) against ωB97M-V": {"on_each_member's_sign": {"agree": 3, "disagree": 0}, "on_each_pair's_order": {"agree": 2, "disagree": 0, "too_close_to_tell": 1}, "mean_difference": 0.0433, "mean_absolute_difference_as_percent_of_the_mean_size": 1.6, "mean_absolute_difference_in_changes_between_members_as_percent_of_their_mean_size": 44.0}}}, {"quantity": "the threshold at 0 K of dissociative ionisation, in eV", "methods_and_checks": ["A threshold is the least energy that an electron has to bring for the parts at rest, with no barrier or resonance calculated, and a negative one means that the step gives out energy. Single points in PySCF, in a triple-zeta basis with diffuse functions (quadruple zeta for CCSD(T)), on ωB97X-D3(BJ) structures, with a shared spin–orbit shift and, unless the value is vertical, zero-point energy. A member may never have been made. Each ion has the lowest form that any start reached. Other isomers weren't searched for, and may lie lower. The check that follows covers only the members that are marked as within it. On 16 measured thresholds of dissociative ionisation (of halomethanes, three hydrides and three carbonyls), ωB97M-V is off by a mean of 0.25 eV (2.1%), which passes the limit of 3% that was set beforehand, as do its trends."], "members": [{"member": "e⁻ + IrMe → Ir⁺ + CH3 + 2 e⁻", "note": "The methods disagree on the spin of Ir⁺: the triplet is lower in ωB97M-V, by up to 0.13 eV. The relaxed Ir⁺ is taken as the quintet in every method.", "ωB97M-V": 11.71, "PBE0-D3(BJ)": 11.62, "r²SCAN-D4": 11.72, "B2GP-PLYP-D3(BJ)": 11.66, "CCSD(T)": 11.54}, {"member": "e⁻ + IrMe2 → IrMe⁺ + CH3 + 2 e⁻", "ωB97M-V": 10.9, "PBE0-D3(BJ)": 10.9, "r²SCAN-D4": 10.9, "B2GP-PLYP-D3(BJ)": 10.97, "CCSD(T)": 10.94}, {"member": "e⁻ + IrMe3 → IrMe2⁺ + CH3 + 2 e⁻", "note": "The spin–orbit shift, which is only rough for a transition metal's ions, is 0.31 eV for this value.", "ωB97M-V": 10.5, "PBE0-D3(BJ)": 10.48, "r²SCAN-D4": 10.44, "B2GP-PLYP-D3(BJ)": 10.62, "CCSD(T)": 10.65}], "agreement": {"margin": 0.05, "all methods": {"on_each_member's_sign": {"agree": 3, "disagree": 0}, "on_each_pair's_order": {"agree": 3, "disagree": 0}}, "PBE0-D3(BJ) against ωB97M-V": {"on_each_member's_sign": {"agree": 3, "disagree": 0}, "on_each_pair's_order": {"agree": 3, "disagree": 0}, "mean_difference": -0.0367, "mean_absolute_difference_as_percent_of_the_mean_size": 0.3, "mean_absolute_difference_in_changes_between_members_as_percent_of_their_mean_size": 7.4}, "r²SCAN-D4 against ωB97M-V": {"on_each_member's_sign": {"agree": 3, "disagree": 0}, "on_each_pair's_order": {"agree": 3, "disagree": 0}, "mean_difference": -0.0167, "mean_absolute_difference_as_percent_of_the_mean_size": 0.2, "mean_absolute_difference_in_changes_between_members_as_percent_of_their_mean_size": 5.8}, "B2GP-PLYP-D3(BJ) against ωB97M-V": {"on_each_member's_sign": {"agree": 3, "disagree": 0}, "on_each_pair's_order": {"agree": 3, "disagree": 0}, "mean_difference": 0.0467, "mean_absolute_difference_as_percent_of_the_mean_size": 0.7, "mean_absolute_difference_in_changes_between_members_as_percent_of_their_mean_size": 14.0}, "CCSD(T) against ωB97M-V": {"on_each_member's_sign": {"agree": 3, "disagree": 0}, "on_each_pair's_order": {"agree": 3, "disagree": 0}, "mean_difference": 0.00667, "mean_absolute_difference_as_percent_of_the_mean_size": 1.1, "mean_absolute_difference_in_changes_between_members_as_percent_of_their_mean_size": 26.4}}}, {"quantity": "the threshold at 0 K of dissociative attachment, with the electron on what remains, in eV", "methods_and_checks": ["A threshold is the least energy that an electron has to bring for the parts at rest, with no barrier or resonance calculated, and a negative one means that the step gives out energy. Single points in PySCF, in a triple-zeta basis with diffuse functions (quadruple zeta for CCSD(T)), on ωB97X-D3(BJ) structures, with a shared spin–orbit shift and, unless the value is vertical, zero-point energy. A member may never have been made. Each ion has the lowest form that any start reached. Other isomers weren't searched for, and may lie lower. Thresholds of attachment aren't checked against measurements."], "members": [{"member": "e⁻ + IrMe → Ir⁻ + CH3", "ωB97M-V": 1.45, "PBE0-D3(BJ)": 1.35, "r²SCAN-D4": 1.29, "B2GP-PLYP-D3(BJ)": 1.35, "CCSD(T)": 1.21}, {"member": "e⁻ + IrMe2 → IrMe⁻ + CH3", "note": "In the reference determinant of B2GP-PLYP-D3(BJ), IrMe⁻ is a mixture of spins (⟨S²⟩ is 0.98, against 0.75 for a pure doublet), which makes B2GP-PLYP-D3(BJ) less sure.", "ωB97M-V": 1.63, "PBE0-D3(BJ)": 1.61, "r²SCAN-D4": 1.51, "B2GP-PLYP-D3(BJ)": 1.6, "CCSD(T)": 1.39}, {"member": "e⁻ + IrMe3 → IrMe2⁻ + CH3", "note": "The triplet of IrMe2⁻ lies too close to its singlet to be sure of its spin.", "ωB97M-V": 1.74, "PBE0-D3(BJ)": 1.74, "r²SCAN-D4": 1.64, "B2GP-PLYP-D3(BJ)": 1.57, "CCSD(T)": 1.52}], "agreement": {"margin": 0.05, "all methods": {"on_each_member's_sign": {"agree": 3, "disagree": 0}, "on_each_pair's_order": {"agree": 2, "disagree": 0, "too_close_to_tell": 1}}, "PBE0-D3(BJ) against ωB97M-V": {"on_each_member's_sign": {"agree": 3, "disagree": 0}, "on_each_pair's_order": {"agree": 3, "disagree": 0}, "mean_difference": -0.04, "mean_absolute_difference_as_percent_of_the_mean_size": 2.5, "mean_absolute_difference_in_changes_between_members_as_percent_of_their_mean_size": 34.5}, "r²SCAN-D4 against ωB97M-V": {"on_each_member's_sign": {"agree": 3, "disagree": 0}, "on_each_pair's_order": {"agree": 3, "disagree": 0}, "mean_difference": -0.127, "mean_absolute_difference_as_percent_of_the_mean_size": 7.9, "mean_absolute_difference_in_changes_between_members_as_percent_of_their_mean_size": 20.7}, "B2GP-PLYP-D3(BJ) against ωB97M-V": {"on_each_member's_sign": {"agree": 3, "disagree": 0}, "on_each_pair's_order": {"agree": 2, "disagree": 0, "too_close_to_tell": 1}, "mean_difference": -0.1, "mean_absolute_difference_as_percent_of_the_mean_size": 6.2, "mean_absolute_difference_in_changes_between_members_as_percent_of_their_mean_size": 48.3}, "CCSD(T) against ωB97M-V": {"on_each_member's_sign": {"agree": 3, "disagree": 0}, "on_each_pair's_order": {"agree": 3, "disagree": 0}, "mean_difference": -0.233, "mean_absolute_difference_as_percent_of_the_mean_size": 14.5, "mean_absolute_difference_in_changes_between_members_as_percent_of_their_mean_size": 6.9}}}]}